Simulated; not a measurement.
{"formula": "Cs2SnSe2S", "space_group": "C2/m", "property": "pair of antisites", "of": {"defect": "Cs and Sn on each other's sites", "charge": 0}, "method": {"name": "r²SCAN+rVV10 supercell, relaxed in a fixed cell", "program": "dft", "known_error": "It wasn't checked against measurement; in our tests larger cells changed it by up to 0.52 eV, and may change it by more where the two atoms aren't neighbours or leave their sites."}, "notes": ["Only the neutral defect was calculated, though in a crystal with a gap a charged one may cost less.", "An element's sites are numbered in the order in which the structure lists them.", "The values leave out spin–orbit coupling.", "The remaining notes are on the crystal's structure and ground state.", "The gap in r²SCAN+rVV10 is typically 20 to 30% too narrow, by our tests."], "values": {"energy_to_exchange_two_nearby_atoms_eV": null}, "structure": {"cell": {"a": 14.584, "b": 7.39, "c": 10.487, "beta": 125.62}, "sites": [["Cs", "4i", 0.0826, 0, 0.3541], ["Cs", "4i", 0.297, 0, 0.1773], ["Sn", "4i", 0.3818, 0, 0.8129], ["Se", "4i", 0.1953, 0, 0.7662], ["Se", "4i", 0.3925, 0, 0.5868], ["S", "4g", 0, 0.254, 0]], "relaxed_in": "r²SCAN+rVV10", "starting_structure": "a calculated one, made by putting other elements into a structure from the Materials Project or the Crystallography Open Database and relaxing it with the learned potential PET-OMat"}, "ground_state": {"method": "r²SCAN+rVV10", "program": "dft", "energy_above_hull_meV_per_atom": 0, "magnetic_order": "none"}, "notes_on_the_results": {"notes": ["Its energy isn't settled. Of the 40 atoms over 5.0 Å away, it moves 2 by more than the 0.5 Å that is allowed. The largest such move is S's 0.70 Å, so the supercell may be too small for it, or the crystal unstable. In a supercell of 60 atoms that repeats every 10.5 Å, the calculation gave 1.74 eV for the exchange of Cs2–Sn (4.65 Å). A lone swap's energy in this crystal may be very different, so nothing here counts as a value. A learned potential (PET-OMat) gave DFT its first guess."]}, "run_times": {"this_property": ["The learned potential PET-OMat, relaxations of a supercell with an antisite pair (60 atoms, 5 defect positions): 1.9 min on 16 vCPUs (AMD EPYC).", "r²SCAN+rVV10 relaxation in a fixed cell, 5 runs (60 atoms, 6 k-points): from 50 s (8 steps) to 3.0 min (11 steps) on 16 vCPUs, summing to 9.2 min.", "r²SCAN+rVV10 single point, 9 runs (60 atoms): from 33 s (9 k-points) to 1.7 min (6 k-points, spin-polarised) on 16 vCPUs, summing to 11 min.", "r²SCAN+rVV10 single point, 2 runs (12 atoms): 17 s (30 k-points) and 21 s (45 k-points) on 4 vCPUs (Intel Xeon).", "Together these used 5.9 vCPU-hours.", "Its runs, timed or not, include those on the perfect crystal."]}}